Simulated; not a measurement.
{"series": "A molecule parts over two of the surface's atoms (the etchant: HF; the surface: amorphous InGaZnO₄ with 6.9 OH per nm²; the atoms to which its halves are drawn: Ga and OH)", "what_changes": "the proton's relay", "about": "These values are gathered from the members' own records, and the series may have further members that aren't given here. A pair of members is compared in the methods that have both. The methods disagree on it if two put it in opposite orders, each by more than any stated margin, and it's otherwise too close to tell if one is within that margin. Signs are counted likewise. A percentage is null where the mean size is within the margin. Agreement between methods doesn't show that they're right.", "quantities": [{"quantity": "the reaction energy, in eV", "methods_and_checks": ["Plane-wave PAW DFT on slabs in the DFT code, with no zero-point terms. A learned potential proposed the structures, r²SCAN+rVV10 converged them, and any other method is a single point on those. This sort of step hasn't been checked against measurements. Where 17 saddles from the same search were set against experiments, mostly for small molecules on silicon and metals, r²SCAN+rVV10's energy from the gas was off by 0.38 eV on average (70% of their mean size), and too low in 16. RPBE has no dispersion term, so can put a state that dispersion binds, as it does a large adsorbed molecule, far too high. The methods' agreement is therefore also counted without it. A relay comes back unchanged, so it can't change this energy. Any differences here only show which forms of the surface and the product each case's search found."], "members": [{"member": "HF", "note": "Its own record lists a doubt. It's to the lowest product found, which is at another bond or site than the path. The path's own is -0.34 eV in r²SCAN+rVV10. r²SCAN+rVV10 chose that product, and in RPBE the record's other one is lower.", "r²SCAN+rVV10": -0.39, "HSE06-D3(BJ)": -0.36, "rev-vdW-DF2": -0.35, "RPBE": -0.43, "ωB97M-V": -0.38}, {"member": "H₂O", "note": "Its own record lists a doubt. It's to the lowest product found, which is at another bond or site than the path. The path's own is -0.34 eV in r²SCAN+rVV10. r²SCAN+rVV10 chose that product, and in RPBE the record's other one is lower.", "r²SCAN+rVV10": -0.39, "HSE06-D3(BJ)": -0.36, "rev-vdW-DF2": -0.35, "RPBE": -0.43, "ωB97M-V": -0.38}, {"member": "NH₃", "note": "Its own record lists a doubt. It's to the lowest product found, which is at another bond or site than the path. The path's own is -0.34 eV in r²SCAN+rVV10. r²SCAN+rVV10 chose that product, and in RPBE the record's other one is lower.", "r²SCAN+rVV10": -0.39, "HSE06-D3(BJ)": -0.36, "rev-vdW-DF2": -0.35, "RPBE": -0.43, "ωB97M-V": -0.38}, {"member": "none", "note": "Its own record lists a doubt. It's to the lowest product found, which is at another bond or site than the path. The path's own is -0.34 eV in r²SCAN+rVV10. r²SCAN+rVV10 chose that product, and in RPBE the record's other one is lower.", "r²SCAN+rVV10": -0.39, "HSE06-D3(BJ)": -0.36, "rev-vdW-DF2": -0.35, "RPBE": -0.43, "ωB97M-V": -0.38}], "agreement": {"margin": 0.03, "all methods but RPBE": {"on_each_member's_sign": {"agree": 4, "disagree": 0}, "on_each_pair's_order": {"agree": 0, "disagree": 0, "too_close_to_tell": 6}}, "all methods": {"on_each_member's_sign": {"agree": 4, "disagree": 0}, "on_each_pair's_order": {"agree": 0, "disagree": 0, "too_close_to_tell": 6}}, "HSE06-D3(BJ) against r²SCAN+rVV10": {"on_each_member's_sign": {"agree": 4, "disagree": 0}, "on_each_pair's_order": {"agree": 0, "disagree": 0, "too_close_to_tell": 6}, "mean_difference": 0.03, "mean_absolute_difference_as_percent_of_the_mean_size": 7.7, "mean_absolute_difference_in_changes_between_members_as_percent_of_their_mean_size": null}, "rev-vdW-DF2 against r²SCAN+rVV10": {"on_each_member's_sign": {"agree": 4, "disagree": 0}, "on_each_pair's_order": {"agree": 0, "disagree": 0, "too_close_to_tell": 6}, "mean_difference": 0.04, "mean_absolute_difference_as_percent_of_the_mean_size": 10.3, "mean_absolute_difference_in_changes_between_members_as_percent_of_their_mean_size": null}, "ωB97M-V against r²SCAN+rVV10": {"on_each_member's_sign": {"agree": 4, "disagree": 0}, "on_each_pair's_order": {"agree": 0, "disagree": 0, "too_close_to_tell": 6}, "mean_difference": 0.01, "mean_absolute_difference_as_percent_of_the_mean_size": 2.6, "mean_absolute_difference_in_changes_between_members_as_percent_of_their_mean_size": null}, "RPBE against r²SCAN+rVV10": {"on_each_member's_sign": {"agree": 4, "disagree": 0}, "on_each_pair's_order": {"agree": 0, "disagree": 0, "too_close_to_tell": 6}, "mean_difference": -0.04, "mean_absolute_difference_as_percent_of_the_mean_size": 10.3, "mean_absolute_difference_in_changes_between_members_as_percent_of_their_mean_size": null}}}, {"quantity": "the adsorption energy, in eV", "methods_and_checks": ["Plane-wave PAW DFT on slabs in the DFT code, with no zero-point terms. A learned potential proposed the structures, r²SCAN+rVV10 converged them, and any other method is a single point on those. This sort of step hasn't been checked against measurements. Where 17 saddles from the same search were set against experiments, mostly for small molecules on silicon and metals, r²SCAN+rVV10's energy from the gas was off by 0.38 eV on average (70% of their mean size), and too low in 16. RPBE has no dispersion term, so can put a state that dispersion binds, as it does a large adsorbed molecule, far too high. The methods' agreement is therefore also counted without it."], "members": [{"member": "H₂O", "note": "Its own record lists a doubt.", "r²SCAN+rVV10": -1.83, "HSE06-D3(BJ)": -1.75, "rev-vdW-DF2": -1.75, "RPBE": -1.2, "ωB97M-V": -1.6}, {"member": "NH₃", "note": "Its own record lists a doubt. Its path starts with one bond already parted, for which no saddle was located.", "r²SCAN+rVV10": -1.59, "HSE06-D3(BJ)": -1.47, "rev-vdW-DF2": -1.54, "RPBE": -0.89, "ωB97M-V": -1.36}, {"member": "none", "note": "Its own record lists a doubt.", "r²SCAN+rVV10": -0.97, "HSE06-D3(BJ)": -0.94, "rev-vdW-DF2": -0.93, "RPBE": -0.67, "ωB97M-V": -0.83}], "agreement": {"margin": 0.03, "all methods but RPBE": {"on_each_member's_sign": {"agree": 3, "disagree": 0}, "on_each_pair's_order": {"agree": 3, "disagree": 0}}, "all methods": {"on_each_member's_sign": {"agree": 3, "disagree": 0}, "on_each_pair's_order": {"agree": 3, "disagree": 0}}, "HSE06-D3(BJ) against r²SCAN+rVV10": {"on_each_member's_sign": {"agree": 3, "disagree": 0}, "on_each_pair's_order": {"agree": 3, "disagree": 0}, "mean_difference": 0.0767, "mean_absolute_difference_as_percent_of_the_mean_size": 5.2, "mean_absolute_difference_in_changes_between_members_as_percent_of_their_mean_size": 10.5}, "rev-vdW-DF2 against r²SCAN+rVV10": {"on_each_member's_sign": {"agree": 3, "disagree": 0}, "on_each_pair's_order": {"agree": 3, "disagree": 0}, "mean_difference": 0.0567, "mean_absolute_difference_as_percent_of_the_mean_size": 3.9, "mean_absolute_difference_in_changes_between_members_as_percent_of_their_mean_size": 4.7}, "ωB97M-V against r²SCAN+rVV10": {"on_each_member's_sign": {"agree": 3, "disagree": 0}, "on_each_pair's_order": {"agree": 3, "disagree": 0}, "mean_difference": 0.2, "mean_absolute_difference_as_percent_of_the_mean_size": 13.7, "mean_absolute_difference_in_changes_between_members_as_percent_of_their_mean_size": 10.5}, "RPBE against r²SCAN+rVV10": {"on_each_member's_sign": {"agree": 3, "disagree": 0}, "on_each_pair's_order": {"agree": 3, "disagree": 0}, "mean_difference": 0.543, "mean_absolute_difference_as_percent_of_the_mean_size": 37.1, "mean_absolute_difference_in_changes_between_members_as_percent_of_their_mean_size": 46.5}}}]}